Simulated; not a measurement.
{"property": "core-level binding energies and their shifts (XPS)", "surface": "hydroxylated α-Al₂O₃(0001), with 15.3 bridging OH per nm²", "species": "SiF2 (silicon difluoride), adsorbed whole. Its Si is bonded to 1 O of the surface. It accepts 2 hydrogen bonds.", "structure_from": "r²SCAN+rVV10 in our DFT code relaxed it, after a search with a learned potential. It's the lowest structure found in which the adsorbate stays whole, and its reactions, which may lead lower, weren't searched for. In that functional it lies at -1.52 eV from the clean slab and the free adsorbate.", "series": ["Core levels after adsorption of SiFx on hydroxylated α-Al₂O₃(0001), with 15.3 bridging OH per nm², changing the number of F", "Core levels after adsorption of SiF2 on hydroxylated crystalline oxides, changing the oxide", "Core levels after adsorption of SiF2 on the metals, nitrides and oxides that meet in selective deposition, changing the surface", "Core levels after adsorption of SiF2 on α-Al₂O₃(0001), changing how the surface is ended"], "slab": "The slab was cut from the bulk crystal, with 4 Al–O₃–Al layers, of which the lowest is held. Each outer Al was replaced by three H. Its back is bare and relaxed. Here its cell has 49 Al, 84 O, 21 H, Si and 2 F in all, on 1.37 nm², which makes 0.73 of the added species per nm².", "definition": "A binding energy is the energy that takes one electron out of that atom's core shell, with the other electrons relaxed and the nuclei held, as in the main line of an X-ray photoelectron spectrum (XPS). It counts from the clean face's vacuum level, with the substrate's own lines held where they are on the clean face, as spectra are aligned in practice. A measured spectrum counts from the sample's Fermi level, and so lies several eV lower, so it's the distances between the lines here, the substrate's included, that compare with one. A shift is this line less the other, so that a positive one is a higher binding energy. Its initial-state part is the change in the depth of the shell's Kohn–Sham level without a hole, and its final-state part is the rest, which is negative where the hole is better screened. Satellites, multiplets and vibrations are left out.", "method": "Plane-wave PAW DFT in VASP 6.6.1, in r²SCAN, HSE06 and PBEsol, all on that one structure, with a cutoff of 450 eV, real-space projectors, Gaussian smearing of 0.05 eV, the Γ point, and the Coulomb kernel cut off across the vacuum. The PAW files are Al_GW, O, H, Si_GW and F. Each energy is the difference of two self-consistent total energies, with and without the hole (ΔSCF). The hole is spherical and has no spin, and the rest of the core is frozen. The runs have no spin. The electron leaves the slab. Our own classical correction turns the thin slab, with a hole in every cell, into a thick solid with one hole. It treats the hole as a charge in a layered dielectric (after Komsa and Pasquarello, Phys. Rev. Lett. 110, 095505, 2013), whose permittivity is the slab's own answer to a field in r²SCAN. With a hole the bands' fillings are held, with few or no empty bands, so VASP's warnings of too few bands and of their order are expected. The energy is minimised until a step gains under 3 meV, or for at most 16 steps (twice, if those still gain over 30), in PBEsol from the ground state's orbitals, and then in each other functional from the last one's. That aims at the state which grows out of the ground state, though where the hole pulls an empty level down, electrons can drift into it. Charges are Bader's, from critic2, and count the hole's own. They're only a rough guide to a shift, since a hole makes its atom's basin swell, and the border between two atoms of one element moves easily. So a species' gain of Bader electrons overstates what the hole draws from the slab, most of all where its atom is bonded to the surface. A bond here is a distance within about 0.4 Å of the sum of two covalent radii.", "scale": "The calculation gives only differences, so each functional is made to match one measured line of each element, which no shift depends on: Si 2p3/2 at 107.1 eV in SiH4 gas (our estimate from the 107.3 eV that Ozaki et al., 2016 give for Si 2p, which we take for the doublet's centre); F 1s at 694.31 eV in HF gas (as given by Beach, 1985); O 1s at 539.9 eV in H2O gas (as given by Ozaki et al., 2016); Al 2p3/2 at 72.7 eV from the Fermi level in aluminium (as given by Preobrajenski et al., 2021), with HSE06 made to match r²SCAN on AlCl3 gas instead. ", "known_errors": "Our lab check was on OH, water and small molecules on oxides, half of them on TiO₂. r²SCAN missed 14 measured shifts between two lines of one element in one sample by 0.30 eV on average, or 11% of their mean size (HSE06 by 0.31 eV and PBEsol by 0.29 eV), and by 1.1 at most, and had the right sign in 14 of the 14 of 0.2 eV or more. It missed 4 distances between lines of unlike elements by 0.34 eV on average, or 0.16% (HSE06 by 0.26 eV and PBEsol by 0.53 eV), and by 0.5 at most. That met our own marks. It had no case like this one, with such a species on this sort of substrate, so these values' errors may be larger. The scale of Al is set in a metallic crystal, and carries over to other materials less well. On such scales r²SCAN's binding energies of gases were off from measurements by -0.1 to +0.1 eV for Sn, -1.2 to -0.3 eV for Ti, -1.1 to -0.3 eV for Cr, +0.3 to +0.4 eV for Fe and +0.2 to +0.9 eV for Co (at most 0.3%), and no other element was tested. A distance between such a line and another element's has that error too, and shifts between like compounds should be surer. On the molecules by which we chose the PAW files, r²SCAN's shifts differed on average from those of all-electron PySCF, whose whole core relaxes, by 0.18 eV for Si (7%; 6 molecules; 0.11 eV in the final-state part alone), 0.03 eV for F (3%; 8 molecules; 0.01 eV in the final-state part alone), 0.03 eV for O (2%; 8 molecules; 0.05 eV in the final-state part alone) and 0.15 eV for Al (6%; 6 molecules; 0.09 eV in the final-state part alone). In tests on a few insulators and semiconductors, a line moved by 0.03 eV on average and 0.16 at most with the holes twice as far apart, at the same coverage (21 holes, in PBEsol); by 0.03 eV on average and 0.10 at most with a thicker slab (9 holes, in PBEsol); by 0.01 eV on average and 0.08 at most with a finer k-mesh (15 holes, in PBEsol); by 0.03 eV on average and 0.13 at most with a cutoff of 600 eV and exact projectors (9 holes, in r²SCAN). Between our thin slabs of one compound, the distance of the substrate's own lines from each other varies by up to about 0.4 eV (0.7 in SrTiO₃). No shift of a surface species from a free molecule was checked against measurements, and such a one also has the error of the face's vacuum level. The lines are for this coverage, and include the field of the species in the other cells. In three PBEsol tests outside metals, a quarter of the coverage moved a line by 0.14 to 0.37 eV, or 14 to 27% of the species' change to the vacuum level. A line also depends on its structure: bonds 0.02 Å shorter moved one molecule's Hf 4f by 0.22 eV.", "substrate": {"about": "Its own lines are of a hole on one atom near the clean slab's middle, which is only 4 Å under its outermost atoms, moved by their initial-state shifts to the mean of that element's atoms there.", "binding_energy_eV": {"Al 2p3/2": {"r²SCAN": 77.52, "HSE06": 77.42, "PBEsol": 77.28}, "O 1s": {"r²SCAN": 534.24, "HSE06": 534.16, "PBEsol": 534.34}}, "standard_deviation_of_those_atoms'_levels_in_r²SCAN_eV": {"Al": 0.13, "O": 0.04}, "electronic_permittivity_in_the_slab's_middle_in_r²SCAN": 3.1, "change_of_the_vacuum_level_from_the_clean_face's_in_r²SCAN_eV": 0.86}, "lines": [{"line": "Si 2p3/2", "atom": "Si1", "which_is": "Si in SiF2, bonded to 2 F, and to O of the surface", "atoms_like_it_with_itself": 1, "bond_lengths_ang": {"F": [1.65, 1.65], "surface O": [1.85]}, "height_over_the_clean_face's_outermost_heavy_atom_ang": 1.9, "binding_energy_eV": {"r²SCAN": 106.18, "HSE06": 106.27, "PBEsol": 106.15}, "shifts": [{"from": "free SiF2's Si bonded to 2 F", "eV": {"r²SCAN": -4.02, "HSE06": -4.09, "PBEsol": -4.03}, "initial-state_part_in_r²SCAN_eV": -2.03, "final-state_part_in_r²SCAN_eV": -1.99}], "in_r²SCAN": {"bader_charge_without_and_with_the_hole_e": [1.77, 2.15], "species'_gain_of_bader_electrons_with_the_hole": 0.34, "correction_for_the_hole's_images_already_included_eV": 2.4}}, {"line": "F 1s", "atom": "F2", "which_is": "F in SiF2, bonded to Si", "atoms_like_it_with_itself": 2, "bond_lengths_ang": {"Si": [1.65]}, "hydrogen_bonds": ["accepted from O, 2.17 Å from the H"], "height_over_the_clean_face's_outermost_heavy_atom_ang": 2.3, "binding_energy_eV": {"r²SCAN": 689.97, "HSE06": 689.84, "PBEsol": 689.96}, "shifts": [{"from": "free SiF2's F bonded to Si", "eV": {"r²SCAN": -3.24, "HSE06": -3.28, "PBEsol": -3.25}, "initial-state_part_in_r²SCAN_eV": -1.95, "final-state_part_in_r²SCAN_eV": -1.29}], "in_r²SCAN": {"bader_charge_without_and_with_the_hole_e": [-0.87, -0.05], "species'_gain_of_bader_electrons_with_the_hole": 0.14, "range_of_the_like_atoms'_initial-state_shifts_from_this_one_eV": [0.0, 0.1], "correction_for_the_hole's_images_already_included_eV": 2.44}}, {"line": "O 1s", "atom": "O3", "which_is": "surface O bonded to H and 2 Al, and to Si of the species", "atoms_like_it_with_itself": 1, "bond_lengths_ang": {"H": [1.0], "Al": [1.91, 2.19], "species Si": [1.85]}, "hydrogen_bonds": ["donated to O, 1.88 Å from the H", "donated to O, 2.11 Å from the H"], "height_over_the_clean_face's_outermost_heavy_atom_ang": 0.1, "binding_energy_eV": {"r²SCAN": 536.73, "HSE06": 536.64, "PBEsol": 536.66}, "shifts": [{"from": "the substrate's own line", "eV": {"r²SCAN": 2.49, "HSE06": 2.48, "PBEsol": 2.32}, "initial-state_part_in_r²SCAN_eV": 2.09, "final-state_part_in_r²SCAN_eV": 0.4}], "in_r²SCAN": {"bader_charge_without_and_with_the_hole_e": [-1.56, -0.97], "correction_for_the_hole's_images_already_included_eV": 2.25}}], "agreement_of_the_functionals": {"shifts_whose_sign_they_agree_on": 3, "shifts_whose_sign_they_disagree_on": 0, "their_mean_span": "0.09 eV, or 3% of the shifts' mean size"}, "clean_face's_top_atoms'_binding_energies_in_r²SCAN_eV": ["O bonded to H and 2 Al, 0.0 Å deep: 535.89", "O bonded to 4 Al, 2.2 Å deep: 534.48"], "structure": {"about": "In Å, with z along the outward normal. The atoms with lines are numbered, and the rest of the species and the slab's nearest atoms follow.", "cell_ang": [[12.576, 0.0, 0.0], [-6.288, 10.891, 0.0], [0.0, 0.0, 19.0]], "atoms": ["Si1 0.00 0.00 0.00", "F2 1.24 1.03 0.34", "O3 0.36 -0.02 -1.82", "F 0.80 -1.40 0.34", "H 1.17 0.55 -1.95", "Al 0.64 -1.59 -2.87", "H 2.28 -1.88 -1.09", "H 1.47 2.65 -1.09", "Al -1.21 0.54 -3.23", "H -0.13 -2.90 -1.10", "H -2.16 -0.20 -1.09", "H -1.34 1.79 -1.07", "H 3.29 0.24 -1.08", "O -1.41 1.98 -2.01", "O 1.74 -0.59 -4.08", "O -2.31 -0.43 -2.02", "O -0.74 -1.06 -4.07", "O 2.17 -2.03 -2.03", "O 3.05 0.45 -1.98", "O -0.50 -2.65 -1.95", "O 1.27 2.66 -2.02", "O 0.01 1.65 -4.09", "Al -0.27 3.13 -2.83", "Al 3.35 -1.05 -3.16", "Al 1.53 1.04 -4.96"]}, "run_times": ["the ground state of a slab in VASP, in PBEsol and then r²SCAN and then HSE06, with its answer to a field (157 atoms): 1,078 s on 16 vCPUs (Intel Xeon).", "a core hole of a slab in VASP, in PBEsol and then r²SCAN and then HSE06, 3 runs (157 atoms): 902 to 1,212 s each on 16 vCPUs (AMD EPYC)."]}